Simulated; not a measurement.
{"material": "amorphous SiO₂/largely crystalline HfO₂ with an oxide layer of 75% Tl and 25% La", "family": "dipole layers between amorphous silica and largely crystalline hafnia", "design": {"dopant": "Tl", "codopant": "La", "share": 25}, "added_cations_1e14_per_cm2": {"La": 1.81, "Tl": 5.44}, "method": "Learned potentials made this structure. NEP89 quenched the two films, and PET-MAD relaxed them, and then, with every mass set to 25 u, melted the middle of the stack at 5000 K, held it at 3200 K for 4.5 ps, cooled it to 1400 K in 9 ps and then to 100 K, and relaxed it. r²SCAN at 500 eV (PAW, Γ point, dipole correction) then relaxed it for up to 12 steps, towards 0.12 eV/Å. Atoms tagged 0 stayed where the potentials put them, and those tagged 2 moved as one body. The undoped stacks' and crystalline oxides' values were calculated beforehand in the DFT code, with the same PAW files. A threshold shift is the vacuum step of a blank, which is the same stack with a layer of HfO₂, less this stack's.", "check_against_measurements": "This method missed its check: for six elements, differences between mean shifts were 0.32 V off, where 0.25 was allowed and predicting no change gives 0.44. That supports a large change's direction, and not its size. The other quantities are unchecked. No measured shift was compared for Tl.", "limits": "There is no silicon channel, gate metal or fixed charge, and the layer was put at the interface by hand. The potentials have no explicit long-range electrostatics. PET-MAD's energies favour large dipoles more than r²SCAN's do, so it probably exaggerates differences between layers. The slab's free faces can set its gap. The melt's height is fixed by an assumed volume for each oxide, which the added thickness mostly repeats.", "note": "This is one small glass. Its step scatters from glass to glass by 0.6 to 1.2 V, depending on the layer, so only the mean of many is a prediction. A state's shares are as the DFT code divides it among the atoms, and another division would give other shares.", "zero_of_the_shifts": "The blank only adds HfO₂ to HfO₂, which should shift nothing, yet its vacuum step lies 0.26 ± 0.05 V from that of the stack with no layer, for an unknown cause. So the zero of these shifts is unsure by about that much, and those from the blank were mostly more negative than the measured ones.", "threshold_shift_of_all_cells_V": {"mean": -1.09, "standard_error": 0.087, "cells": 125, "mean_from_the_stack_with_no_layer": -0.82}, "r2SCAN": {"vacuum_step_hafnia_less_silica_eV": -0.285, "slab_gap_eV": 3.532, "highest_filled_state_shares": {"Si": 0.02, "O": 0.62, "Hf": 0.01, "Tl": 0.34, "La": 0.0}, "lowest_empty_state_shares": {"Si": 0.01, "O": 0.3, "Hf": 0.05, "Tl": 0.63, "La": 0.01}, "threshold_shift_V": -1.32, "largest_force_left_eV_per_angstrom": 0.058, "dopants": {"La": {"effective_coordination_number": 6.17, "oxygen_bond_angstrom": 2.454, "share_of_its_oxygens_on_Si": 0.42, "share_of_its_oxygens_on_Hf": 0.75}, "Tl": {"effective_coordination_number": 3.74, "oxygen_bond_angstrom": 2.635, "share_of_its_oxygens_on_Si": 0.88, "share_of_its_oxygens_on_Hf": 0.24}}, "Si_O_Si_bridges": 42, "oxygens_on_one_Si": 12, "O_O_bonds": 0}, "structure_from_the_learned_potentials": {"cell_angstrom": [10.5, 10.5, 29.0], "elements": "Si Si O O Si O O Si O Si Si Si O O O O Si Si O O O O Si O O O O O Si O Si O O O O O Si O Si O Si O O O O O O O O O Si O Si Si Si Si O Si O O O O O Si Si O O O O O O Si O Hf O Hf O O O O O O O O O Hf O Hf Hf O O O O O O Hf Hf O Hf Hf O O O O O O Hf Hf O Hf Hf Hf O O Hf O Hf O O Hf O Hf O O Hf Hf O Hf O O O O O O Hf O O O O Hf O Hf O O Tl O O La Tl Tl O La Tl Tl O O Tl O", "tags": "01100001000110100010110101011010010101101011100000010111000111101101010122212111112121121221121211112112222111212221222222221211222111221122111111111111111111", "positions_angstrom": [[4.136, 7.156, 6.228], [7.613, 0.491, 11.619], [7.825, 1.831, 10.626], [8.192, 3.64, 8.547], [0.783, 10.255, 5.88], [3.46, 0.611, 8.913], [5.888, 6.121, 8.447], [3.949, 6.307, 11.594], [10.328, 5.417, 7.825], [1.398, 2.364, 6.374], [1.23, 7.497, 5.8], [8.56, 8.895, 16.894], [8.326, 9.636, 10.936], [1.045, 3.868, 5.95], [2.247, 3.134, 9.596], [9.166, 0.664, 8.746], [3.33, 0.616, 7.305], [4.938, 7.411, 8.844], [9.455, 4.74, 12.262], [4.761, 0.127, 6.766], [9.65, 4.868, 15.767], [9.166, 9.791, 15.739], [5.347, 4.935, 7.425], [3.41, 0.672, 11.563], [4.253, 4.158, 8.334], [8.094, 7.397, 16.52], [7.31, 9.97, 6.982], [1.315, 6.641, 9.814], [9.272, 8.304, 10.855], [4.71, 5.647, 6.109], [8.786, 2.23, 9.412], [0.608, 2.029, 7.755], [0.932, 1.259, 5.245], [1.208, 0.765, 10.099], [3.703, 7.352, 7.787], [3.567, 4.926, 10.829], [5.804, 9.42, 7.05], [4.76, 2.634, 10.494], [9.121, 6.094, 13.036], [8.168, 1.87, 6.6], [0.992, 2.176, 9.344], [9.794, 10.191, 6.477], [8.114, 0.781, 13.091], [5.969, 0.453, 11.594], [2.551, 9.012, 10.207], [0.265, 6.257, 5.356], [1.03, 7.616, 7.429], [5.348, 8.243, 5.982], [2.071, 10.156, 6.899], [5.714, 8.797, 8.554], [7.937, 3.423, 6.973], [10.172, 2.82, 10.006], [8.584, 0.428, 7.224], [2.684, 0.109, 10.24], [3.751, 3.699, 9.802], [1.665, 7.835, 10.876], [6.418, 3.913, 6.796], [10.377, 4.962, 6.263], [2.784, 7.264, 5.372], [4.666, 7.236, 10.436], [0.306, 8.551, 11.409], [1.842, 5.038, 15.036], [2.562, 7.104, 12.004], [0.256, 6.779, 8.594], [4.776, 1.576, 11.784], [7.262, 9.458, 17.782], [2.973, 2.084, 6.676], [9.501, 7.615, 9.346], [0.846, 8.879, 5.029], [8.653, 7.248, 11.927], [8.918, 4.305, 6.018], [0.444, 5.8, 15.362], [3.574, 0.264, 23.907], [10.194, 7.262, 22.443], [6.06, 2.012, 22.143], [8.474, 5.531, 19.811], [6.058, 5.511, 22.15], [4.612, 7.245, 20.208], [4.557, 9.301, 18.266], [4.712, 3.731, 20.236], [6.298, 3.845, 16.112], [2.183, 0.294, 20.142], [0.809, 9.01, 22.151], [4.747, 5.998, 12.939], [0.806, 5.512, 22.156], [0.713, 7.144, 18.501], [9.916, 2.006, 18.354], [2.281, 2.013, 23.535], [5.897, 0.358, 18.67], [8.822, 3.761, 23.912], [8.783, 2.017, 21.947], [4.847, 2.378, 13.169], [9.948, 0.19, 20.262], [3.536, 2.019, 21.951], [7.388, 0.201, 20.087], [10.194, 3.762, 22.44], [3.336, 2.051, 19.828], [1.878, 5.388, 18.268], [0.699, 3.748, 18.758], [8.504, 2.014, 19.802], [6.059, 9.011, 22.148], [1.714, 9.087, 18.298], [9.913, 3.715, 20.33], [3.534, 9.01, 21.954], [3.572, 3.761, 23.909], [8.78, 5.511, 21.955], [2.28, 5.51, 23.54], [3.263, 8.982, 19.81], [7.415, 7.317, 19.779], [8.508, 8.968, 19.908], [2.28, 9.01, 23.538], [0.772, 0.344, 18.736], [8.823, 0.264, 23.902], [8.821, 7.262, 23.913], [7.529, 9.01, 23.536], [9.945, 7.336, 20.273], [10.197, 0.262, 22.434], [6.381, 3.76, 23.961], [3.531, 5.511, 21.953], [7.531, 2.013, 23.532], [3.571, 7.261, 23.908], [4.947, 0.262, 22.437], [6.384, 0.264, 23.961], [1.131, 3.76, 23.967], [3.347, 5.473, 19.772], [7.529, 5.51, 23.538], [7.286, 5.302, 18.035], [5.977, 3.687, 18.415], [1.134, 0.263, 23.961], [1.131, 7.264, 23.971], [6.381, 7.262, 23.964], [7.158, 1.948, 18.23], [4.703, 0.336, 20.324], [1.882, 2.02, 18.291], [4.943, 3.761, 22.436], [8.783, 9.008, 21.953], [2.148, 3.744, 20.164], [4.548, 5.21, 18.126], [0.809, 2.014, 22.148], [4.944, 7.26, 22.437], [4.655, 1.983, 18.254], [7.661, 5.418, 15.965], [9.668, 8.882, 18.165], [9.923, 5.458, 18.469], [9.61, 1.524, 14.807], [2.167, 7.227, 19.931], [0.664, 7.051, 16.405], [4.312, 4.827, 15.028], [7.062, 4.544, 11.346], [0.903, 8.962, 14.832], [10.404, 6.59, 13.951], [5.788, 7.3, 17.979], [1.081, 3.783, 12.64], [6.197, 1.266, 14.879], [7.784, 5.933, 13.958], [7.387, 3.763, 19.986], [6.261, 7.987, 13.827], [5.692, 6.419, 15.724]]}, "structure_after_r2SCAN": {"cell_angstrom": [10.5, 10.5, 29.0], "elements": "Si Si O O Si O O Si O Si Si Si O O O O Si Si O O O O Si O O O O O Si O Si O O O O O Si O Si O Si O O O O O O O O O Si O Si Si Si Si O Si O O O O O Si Si O O O O O O Si O Hf O Hf O O O O O O O O O Hf O Hf Hf O O O O O O Hf Hf O Hf Hf O O O O O O Hf Hf O Hf Hf Hf O O Hf O Hf O O Hf O Hf O O Hf Hf O Hf O O O O O O Hf O O O O Hf O Hf O O Tl O O La Tl Tl O La Tl Tl O O Tl O", "tags": "01100001000110100010110101011010010101101011100000010111000111101101010122212111112121121221121211112112222111212221222222221211222111221122111111111111111111", "positions_angstrom": [[4.136, 7.156, 6.228], [7.586, 0.499, 11.588], [7.776, 1.828, 10.584], [8.192, 3.64, 8.547], [0.783, 10.255, 5.88], [3.46, 0.611, 8.913], [5.888, 6.121, 8.447], [3.912, 6.29, 11.557], [10.328, 5.417, 7.825], [1.398, 2.364, 6.374], [1.23, 7.497, 5.8], [8.814, 8.482, 16.446], [8.31, 9.652, 10.907], [1.045, 3.868, 5.95], [2.229, 3.117, 9.555], [9.166, 0.664, 8.746], [3.33, 0.616, 7.305], [4.938, 7.411, 8.844], [9.621, 4.722, 11.755], [4.761, 0.127, 6.766], [9.864, 4.55, 15.285], [9.374, 9.382, 15.268], [5.347, 4.935, 7.425], [3.39, 0.654, 11.56], [4.253, 4.158, 8.334], [8.339, 6.989, 16.084], [7.31, 9.97, 6.982], [1.31, 6.641, 9.807], [9.274, 8.338, 10.783], [4.71, 5.647, 6.109], [8.771, 2.225, 9.404], [0.608, 2.029, 7.755], [0.932, 1.259, 5.245], [1.2, 0.744, 10.088], [3.703, 7.352, 7.787], [3.483, 4.935, 10.78], [5.804, 9.42, 7.05], [4.716, 2.631, 10.485], [9.25, 5.95, 12.684], [8.168, 1.87, 6.6], [0.979, 2.154, 9.338], [9.794, 10.191, 6.477], [8.098, 0.824, 13.044], [5.94, 0.456, 11.574], [2.553, 9.0, 10.169], [0.265, 6.257, 5.356], [1.03, 7.616, 7.429], [5.348, 8.243, 5.982], [2.071, 10.156, 6.899], [5.714, 8.797, 8.554], [7.937, 3.423, 6.973], [10.159, 2.78, 9.989], [8.584, 0.428, 7.224], [2.677, 0.094, 10.23], [3.715, 3.699, 9.788], [1.658, 7.84, 10.855], [6.418, 3.913, 6.796], [10.377, 4.962, 6.263], [2.784, 7.264, 5.372], [4.655, 7.23, 10.422], [0.301, 8.579, 11.362], [1.979, 4.753, 14.528], [2.566, 7.133, 11.987], [0.256, 6.779, 8.594], [4.745, 1.572, 11.765], [7.53, 9.058, 17.338], [2.973, 2.084, 6.676], [9.517, 7.673, 9.269], [0.846, 8.879, 5.029], [8.663, 7.213, 11.772], [8.918, 4.305, 6.018], [0.617, 5.541, 14.92], [3.848, -0.149, 23.431], [10.468, 6.849, 21.968], [6.334, 1.6, 21.668], [8.756, 5.122, 19.352], [6.332, 5.099, 21.675], [4.883, 6.834, 19.728], [4.819, 8.906, 17.799], [4.984, 3.325, 19.77], [6.555, 3.396, 15.716], [2.451, -0.099, 19.682], [1.083, 8.598, 21.675], [4.769, 5.921, 12.835], [1.08, 5.1, 21.681], [0.976, 6.746, 18.068], [10.193, 1.6, 17.871], [2.555, 1.6, 23.06], [6.167, -0.048, 18.211], [9.096, 3.348, 23.436], [9.057, 1.605, 21.472], [4.804, 2.384, 13.146], [10.217, -0.213, 19.784], [3.81, 1.606, 21.476], [7.649, -0.202, 19.633], [10.468, 3.349, 21.965], [3.609, 1.65, 19.36], [2.151, 4.991, 17.791], [0.979, 3.348, 18.288], [8.784, 1.602, 19.334], [6.333, 8.598, 21.672], [1.984, 8.692, 17.842], [10.19, 3.297, 19.85], [3.808, 8.597, 21.479], [3.846, 3.349, 23.434], [9.054, 5.098, 21.479], [2.554, 5.098, 23.064], [3.533, 8.585, 19.341], [7.704, 6.915, 19.337], [8.779, 8.576, 19.447], [2.554, 8.598, 23.063], [1.059, -0.053, 18.28], [9.096, -0.148, 23.426], [9.095, 6.849, 23.438], [7.803, 8.598, 23.06], [10.222, 6.935, 19.804], [10.471, -0.15, 21.959], [6.655, 3.348, 23.485], [3.805, 5.098, 21.478], [7.805, 1.6, 23.056], [3.845, 6.848, 23.433], [5.221, -0.15, 21.961], [6.658, -0.149, 23.486], [1.405, 3.348, 23.492], [3.615, 5.072, 19.301], [7.803, 5.098, 23.063], [7.551, 4.897, 17.609], [6.257, 3.279, 17.985], [1.408, -0.15, 23.486], [1.405, 6.851, 23.495], [6.655, 6.85, 23.488], [7.442, 1.539, 17.762], [4.966, -0.076, 19.851], [2.171, 1.622, 17.812], [5.217, 3.349, 21.96], [9.057, 8.595, 21.477], [2.421, 3.343, 19.689], [4.804, 4.783, 17.651], [1.083, 1.601, 21.672], [5.218, 6.847, 21.962], [4.932, 1.58, 17.797], [7.852, 5.009, 15.541], [9.935, 8.479, 17.696], [10.196, 5.052, 18.003], [9.687, 1.266, 14.838], [2.441, 6.825, 19.471], [0.92, 6.73, 15.992], [4.417, 4.45, 14.756], [7.018, 4.596, 11.176], [1.209, 8.728, 14.526], [10.523, 6.428, 13.605], [6.077, 6.91, 17.57], [0.875, 3.3, 12.573], [6.203, 0.997, 14.785], [7.919, 5.594, 13.561], [7.669, 3.346, 19.537], [6.415, 7.755, 13.652], [5.95, 5.984, 15.378]]}, "run_times": ["melt and quench of 2 cells with the learned potential PET-MAD, 64 runs (158 atoms): 2,806 to 4,915 s each on 4 vCPUs (AMD EPYC, Intel Xeon).", "r²SCAN relaxation, 125 runs (158 atoms): 82 to 870 s each on 16 vCPUs (AMD EPYC, Intel Xeon).", "HSE06 single point, 4 runs (158 atoms): 416 to 994 s each on 16 vCPUs (AMD EPYC, Intel Xeon)."]}